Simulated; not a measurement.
{"formula": "SrMgSF2", "space_group": "P4mm", "property": "Pockels effect", "method": {"name": "r²SCAN perturbation theory for χ⁽²⁾, the Raman tensors, the Born charges and the vibrations at Γ, in a clamped cell at 0 K and at low optical frequency", "program": "The DFT code, with our own scripts for combining those by Veithen, Gonze and Ghosez's formula", "known_error": "In our tests on ten bulk crystals with gaps over 1.5 eV in r²SCAN, a main entry was typically 16% from the measured one and 0.6 to 1.3 times it, but three or four times off against films of AlN and GaN, and other entries were rougher."}, "notes": ["r is in Voigt's notation, with x, y and z along a, b and c. Symmetry gives the entries that aren't listed, and all change sign in the inverted crystal.", "Each largest value is over all polarisations of the light and directions of the field. The field's sense, which isn't given, is the one that makes r positive, and its parts' signs follow that.", "A field E changes the refractive index n by −n³rE/2.", "The remaining notes are on the crystal's structure and ground state.", "The gap in r²SCAN is typically 20 to 30% too narrow, by our tests."], "structure": {"cell": {"a": 3.948, "c": 5.602}, "sites": [["Sr", "1a", 0, 0, 0], ["Mg", "1b", 0.5, 0.5, 0.4005], ["S", "1b", 0.5, 0.5, 0.8298], ["F", "2c", 0.5, 0, 0.3096]], "relaxed_in": "r²SCAN", "starting_structure": "a calculated one from the Alexandria database"}, "values": {"largest_r_pm_per_V": 1.43, "largest_n3r_pm_per_V": 8.1, "largest_n3r_over_the_permittivity_along_the_field_pm_per_V": 1.03, "of_the_largest_r": {"light_polarised": "at θ = 90° from z, at any φ", "field": "along c", "electrons_part_pm_per_V": 0.32, "ions_part_pm_per_V": 1.1, "clamped_permittivity_along_the_field": 7.86, "vibrations_that_give_most": [{"frequency_cm-1": 299, "part_pm_per_V": 0.5, "kinetic_energy": "47% on Mg and 46% on F"}, {"frequency_cm-1": 180, "part_pm_per_V": 0.31, "kinetic_energy": "51% on Sr, 23% on F and 19% on S"}, {"frequency_cm-1": 333, "part_pm_per_V": 0.3, "kinetic_energy": "57% on S and 33% on Mg"}]}, "r_pm_per_V": {"r13": 1.43, "r51": 0.98, "r33": -0.63}, "electrons_parts_pm_per_V": {"r13": 0.32, "r51": 0.36, "r33": -0.81}, "ions_parts_pm_per_V": {"r13": 1.1, "r51": 0.62, "r33": 0.18}, "refractive_indices_for_light_polarised": {"across c": 1.784, "along c": 1.677}}, "ground_state": {"method": "r²SCAN", "program": "dft", "energy_above_hull_meV_per_atom": 78, "magnetic_order": "none"}, "notes_on_the_results": {"notes": ["The electrons' response keeps r²SCAN's own gap, which is about 4.0 eV on its k-mesh, though a mesh can miss the band edges. The cell is clamped, as above its acoustic resonances, so the part that a piezoelectric strain adds is left out.", "The product n³r is largest for about the same light and field as r.", "The ratio of n³r to the clamped permittivity along the field is largest for about the same light and field as r."]}, "run_times": {"this_property": ["r²SCAN DFPT Raman tensors and χ⁽²⁾ with their ground state (5 atoms, 48 k-points, 320-point k-mesh for the density and further k-points of its own for the field's response): 23 s on 16 vCPUs (Intel Xeon).", "r²SCAN DFPT Γ-point phonons, permittivity and Born charges with their ground state (5 atoms, 96 k-points, further k-points of its own for the field's response): 35 s on 4 vCPUs (Intel Xeon).", "Together these used 8.5 vCPU-minutes."]}}